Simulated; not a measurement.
{"step": "cyclo[CH(SiCl3)CHCHCHCH]* → cyclo[CH(SiCl2)CHCHCHCH]* + Cl*", "face": "CoSi(100)", "about": "Part of a network of reactions for the thermal atomic layer deposition of CoSi on itself. The slab was cut from the crystal at rev-vdW-DF2's lattice (a = 4.419 Å), and is 7.5 Å thick, with its lowest 50% of atoms held and Co and Si outermost. In rev-vdW-DF2 it had the lowest surface energy, by only 1 to 3%, of 29 endings of 6 low-index faces that aren't polar, each in its smallest cell, at chemical potentials midway between those of the film's equilibria with its two neighbouring solids. In rev-vdW-DF2's tests of this slab with Cl, CO and an adatom, a finer k-mesh than the energies' moved an energy of adsorption by up to 0.008 eV (0.5%), a wider cell (where the site was the same) by 0.005 eV (0.3%), and more held layers by 0.01 eV (0.7%), where the percentages are of those energies' mean size. The clean slab has no moment in rev-vdW-DF2, but r²SCAN+rVV10 has a magnetic state that is 20 meV an atom lower, which isn't used.", "method": "Plane-wave PAW DFT in our DFT code. rev-vdW-DF2 made the structures and vibrations, from starts that learned potentials proposed, and r²SCAN+rVV10, optB88-vdW and RPBE are single points on those structures. optB88-vdW is close kin to rev-vdW-DF2, so their agreement shows little, and RPBE has no dispersion, so it binds large fragments too weakly. A star marks what is adsorbed. Each fragment is alone in its cell on a clean face, where a film that grows is crowded and rough. Energies are electronic, with no zero-point energy unless they say so. The slab is Co48Si48, with its lowest 48 atoms held, in a cell of 1.17 nm² by 25 Å, with a dipole correction. Its k-mesh is 2×2 shifted for structures and 3×3 for energies, which are extrapolated from a Gaussian smearing of 0.2 eV. Each energy had a search for lower electronic states. rev-vdW-DF2's also tested for a magnet, and the other methods have spin only where it found one. Wavenumbers are with the slab held still, so by the reduced mass the stretch of a bond to one of its atoms is too low, by up to about half where that atom is much the lighter. Reactants and products are each at their lowest found, and apart, from runs that aren't among those timed here. For a metal complex that any cycle doses, a whole silane, H2, O2, O3 and N2O, that is only among the forms in which it lands from the gas. Free molecules and solids were relaxed in rev-vdW-DF2 too, in cells and meshes of their own, and each method has one cutoff for them and the slab. Atoms count as bonded within 1.22 times the sum of their covalent radii plus 0.1 Å, and hollows of different stacking aren't told apart.", "search": "The learned potential PET-MAD began 18 scans and 40 guesses with the bonds half made, and refined the lowest, which it also tried at 24 other places. Another learned potential climbed from 32 copies of the lowest tops. DFT tried 3 of the lowest paths, and a lower one may exist. Moves between sites and conformers are taken to be faster than the step. One calculator jumped between all these structures, which is the likely cause of any warning on its trajectory's energy.", "known_errors": ["Against 15 barriers of small molecules on Ru, Rh, Ir and NiAl, derived from measurements (three are those of functionals that match molecular beams, one of them RPBE), the mean absolute error was 0.41 eV (46% of the mean size) in rev-vdW-DF2, 0.50 (55%) in r²SCAN+rVV10, 0.35 (39%) in optB88-vdW and 0.16 (18%) in RPBE. On average rev-vdW-DF2 put the 7 from the gas 0.56 eV (77%) too low, the 5 splittings on the surface 0.29 eV (31%) too low and the 3 recombinations 0.28 eV (22%) too high. In rev-vdW-DF2, 29 differences between them of over 0.2 eV (0.87 on average) were 58% off, and 86% had the right sign. So rev-vdW-DF2 missed our pass mark (0.2 eV and 25%, with differences under 50% off and 85% right in sign). RPBE met it. Trends between faces are barely tested. No measured case had a halogen, a precursor or a large ligand, or was on Mo or a silicide.", "A random 162 steps were searched again on PET-MAD alone, about three times as hard and from another seed. In rev-vdW-DF2 its top was over 0.1 eV lower (about 14% of a typical barrier) in 24, and that much higher in 11. Only 10 of the lower ones were converged saddles that lead to the products, and those were at most 0.5 eV lower.", "As a test of the program alone, VASP made r²SCAN+rVV10 single points on the same structures for 1099 steps of smaller fragments without spin. Its barriers differed from our DFT code's by a mean 0.004 eV (0.6% of their mean size), and by at most 0.03."], "outcome": "The top is a saddle that was converged on DFT's forces, with a negative curvature along its mode. DFT relaxations from its two sides gave the structures before and after it. Those could stop at 0.05 eV/Å, so either may be a shelf and no true minimum. It's the highest point of a path of several stages, not all of which DFT followed. The reactants are still whole on both sides of this saddle, so it only changes how they're bound. A further search went on from there towards the products, and its top lies 0.58 eV lower in rev-vdW-DF2.", "top_above_the_reactants_eV": {"rev-vdW-DF2": 0.69, "r²SCAN+rVV10": 0.75, "optB88-vdW": 0.76, "RPBE": 1.01, "range": "0.32 eV, 40% of their mean size (0.07 eV without RPBE)"}, "top_above_the_free_molecule_eV": {"rev-vdW-DF2": -0.89, "r²SCAN+rVV10": -1.01, "optB88-vdW": -0.82, "RPBE": 0.98, "range": "1.99 eV, 215% of their mean size (0.19 eV without RPBE)", "signs": "differ, but only by RPBE's"}, "reaction_energy_eV": {"rev-vdW-DF2": -1.14, "r²SCAN+rVV10": -1.2, "optB88-vdW": -1.07, "RPBE": -0.8, "range": "0.40 eV, 38% of their mean size (0.13 eV without RPBE)", "signs": "agree"}, "rates": {"about": "By transition-state theory, at kT/h over the highest in free energy of the top and the two sides, with no tunnelling, diffusion or count of equivalent paths. Where two fragments meet, a constant is per site, and is to be multiplied by both coverages. The adsorbate's atoms vibrate harmonically on a rigid slab, with imaginary modes and those under 50 cm⁻¹ raised to that, which understates the entropy of what is loosely bound.", "°C": [200, 300, 400], "forward": {"rev-vdW-DF2_zero_point_change_to_the_top_eV": -0.03, "rev-vdW-DF2_prefactor_over_the_top_at_300_°C_per_s": "7.9e+11", "log10_rate_constant_per_s": {"rev-vdW-DF2": [4.9, 6.2, 7.0], "r²SCAN+rVV10": [4.2, 5.6, 6.5], "optB88-vdW": [4.1, 5.5, 6.5], "RPBE": [1.5, 3.3, 4.6], "range": [3.4, 2.9, 2.4], "range_without_RPBE": [0.8, 0.7, 0.5]}}, "backward": {"rev-vdW-DF2_zero_point_change_to_the_top_eV": 0.0, "rev-vdW-DF2_prefactor_over_the_top_at_300_°C_per_s": "2.5e+12", "log10_rate_constant_per_s": {"rev-vdW-DF2": [-7.1, -3.7, -1.3], "r²SCAN+rVV10": [-8.4, -4.8, -2.2], "optB88-vdW": [-7.1, -3.7, -1.3], "RPBE": [-6.8, -3.5, -1.1], "range": [1.6, 1.3, 1.1], "range_without_RPBE": [1.3, 1.1, 0.9]}}, "from_the_gas": {"about": "Of an ideal gas that is trapped at every collision, and then either leaves or takes this step, on 15 sites a nm².", "collisions_per_site_and_s_at_10_Pa": [5700.0, 5200.0, 4800.0], "log10_chance_per_collision": {"rev-vdW-DF2": [0.0, 0.0, -0.4], "r²SCAN+rVV10": [0.0, 0.0, -0.1], "optB88-vdW": [0.0, -0.2, -0.7], "RPBE": [-17.5, -15.5, -14.1], "range": [17.5, 15.5, 14.0], "range_without_RPBE": [0.0, 0.2, 0.6]}}}, "in_rev-vdW-DF2": {"apart": {"cyclo[CH(SiCl3)CHCHCHCH]*": "Cl to 1 Co; C to 1 Co; C to 1 Co and 1 Si", "Cl*": "Cl to 1 Co and 1 Si", "cyclo[CH(SiCl2)CHCHCHCH]*": "Si to 1 Co; C to 1 Co (×2); C to 1 Si"}, "along_the_path": {"before": {"eV_against_the_top_on_the_structures_mesh": -0.6, "parting_Si2–Cl3_Å": 2.05, "bonded": "Cl to 1 Co; C to 1 Co and 1 Si; C to 1 Co"}, "top": {"eV_against_the_top_on_the_structures_mesh": 0.0, "parting_Si2–Cl3_Å": 2.23, "bonded": "Cl to 1 Co (×2); C to 1 Co and 1 Si; C to 1 Co"}, "after": {"eV_against_the_top_on_the_structures_mesh": -0.34, "parting_Si2–Cl3_Å": 2.41, "bonded": "Cl to 1 Co (×2); Si to 1 Co; C to 1 Co and 1 Si; C to 1 Co"}}, "at_the_top": {"bonds_to_the_slab_Å": {"Cl1–Co(s)": [2.38], "Cl3–Co(s)": [2.34], "C7–Co(s)": [2.12], "C7–Si(s)": [2.22], "C9–Co(s)": [2.09]}, "own_bonds_Å": {"Cl1–Si2": 2.17, "Si2–Cl3": 2.23, "Si2–Cl4": 2.08, "Si2–C5": 1.9, "C5–C7": 1.54, "C7–C9": 1.45, "C9–C11": 1.46, "C5–C13": 1.5, "C11–C13": 1.36}, "bader_charge_e": -0.56, "bader_charges_e": {"Cl1": -0.68, "Si2": 2.41, "Cl3": -0.66, "Cl4": -0.72, "C5": -0.7, "C7": -0.33, "C9": -0.12, "C11": -0.01, "C13": -0.03}, "work_function_eV": {"clean": 4.79, "with_it": 4.62}, "d_band_centre_of_the_bonded_atoms_when_clean_eV": -1.05, "largest_move_of_a_slab_atom_Å": 0.23, "wavenumbers_cm-1": "92i 61 68 77 93 106 130 142 164 194 217 241 242 269 339 401 431 495 567 636 731 756 798 823 901 916 965 982 1037 1072 1086 1115 1196 1254 1291 1334 1514 2491 3050 3061 3097 3118", "structure_Å": "Cl1 0.00 0.00 2.43; Si2 -1.96 -0.91 2.67; Cl3 -2.86 -2.90 2.25; Cl4 -1.80 -1.27 4.71; C5 -3.35 0.33 2.32; H6 -3.82 -0.27 1.47; C7 -2.83 1.69 1.81; H8 -1.77 1.91 1.96; C9 -3.79 2.70 2.20; H10 -3.48 3.71 2.47; C11 -4.84 2.02 2.96; H12 -5.72 2.53 3.37; C13 -4.57 0.70 3.11; H14 -5.22 -0.04 3.57; Co(s) -0.51 -0.41 0.14; Co(s) -3.52 -3.45 0.07; Si(s) -2.56 0.64 -0.13; Co(s) -3.60 2.71 0.12"}}, "notes": ["cyclo[CH(SiCl3)CHCHCHCH]* is taken as it lands from the gas, with no full bond from its Si to the slab. A form with one may be much lower, and may be the one in which it lands on another face."], "run_times": ["a search for a fragment's poses with the learned potential PET-MAD (110 atoms): 1,324 s on 16 vCPUs (AMD EPYC).", "a search for a step's saddles with the learned potential PET-MAD, 2 runs (110 atoms): 1,579 to 3,371 s each on 16 vCPUs (AMD EPYC).", "rev-vdW-DF2 search for a saddle and its ends in our DFT code, with the learned potential PET-MAD choosing the steps, 3 runs (110 atoms): 1,153 to 3,933 s each on 16 vCPUs (AMD EPYC, Intel Xeon).", "rev-vdW-DF2 relaxation of a slab in our DFT code (96 atoms): 26 s on 16 vCPUs (AMD EPYC).", "rev-vdW-DF2 single point on a slab in our DFT code, with a search for lower electronic states, 3 runs (96 to 110 atoms): 18 to 720 s each on 16 vCPUs (AMD EPYC).", "r²SCAN+rVV10 single point on a slab in our DFT code, with a search for lower electronic states, 2 runs (96 to 110 atoms): 173 to 270 s each on 16 vCPUs (AMD EPYC).", "optB88-vdW single point on a slab in our DFT code, with a search for lower electronic states, 2 runs (96 to 110 atoms): 42 to 96 s each on 16 vCPUs (AMD EPYC).", "RPBE single point on a slab in our DFT code, with a search for lower electronic states, 2 runs (96 to 110 atoms): 36 to 64 s each on 16 vCPUs (AMD EPYC).", "searches for saddles and their ends with a learned potential, and not DFT (110 atoms): 26 s on one shared H100.", "rev-vdW-DF2 force constants of an adsorbate by finite differences in our DFT code, 3 runs (110 atoms): 676 to 1,010 s each on 16 vCPUs (AMD EPYC)."]}